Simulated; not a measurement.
{"formula": "Sr2Fe2O5", "space_group": "Fmmm", "property": "altermagnetism and spin splitting", "method": {"name": "r²SCAN+U (U = 2.5 eV on Fe)", "program": "dft", "known_error": "Its classing of a given order agreed with a second analysis for all 137 antiferromagnets in our tests, so it is as sure as the calculated order and structure."}, "notes": ["The remaining notes are on the crystal's structure and ground state.", "In our tests on oxides, the gap in r²SCAN with a U missed measured ones by 0.5 eV on average, and was about as often too wide as too narrow.", "r²SCAN+U can choose the wrong magnetic order, or give one to a crystal that really has none."], "values": {"is_altermagnet": false, "largest_spin_moment_within_a_sphere_μB": 3.87, "best_other_order_less_best_altermagnet_meV_per_magnetic_atom": -28}, "measured": ["Measured on Sr2Fe2O5 (Pnma): ordered moment 4.5 μB (for Fe, 77 K)."], "structure": {"cell": {"a": 7.83, "b": 8.007, "c": 15.724}, "sites": [["Sr", "16m", 0, 0.2345, 0.143], ["Fe", "8d", 0.25, 0, 0.25], ["Fe", "8g", 0.3198, 0, 0], ["O", "8f", 0.25, 0.25, 0.25], ["O", "8h", 0, 0.3341, 0], ["O", "8i", 0, 0, 0.2581], ["O", "16n", 0.2274, 0, 0.1095]], "relaxed_in": "r²SCAN+U (U = 2.5 eV on Fe)", "starting_structure": "a calculated one from the Materials Project"}, "ground_state": {"method": "r²SCAN+U", "program": "dft", "energy_above_hull_meV_per_atom": 27, "magnetic_order": "antiferromagnetic"}, "notes_on_the_results": {"notes": ["In the calculated order, spins are opposed in all of the Fe2–Fe2 pairs at 2.82 Å and in all of the Fe1–Fe1 pairs at 3.91 Å. An element's sites are numbered as they come in the structure. The real crystal's pattern can be another.", "It isn't an altermagnet, since a translation takes one spin's atoms to the other's, which makes the two spins' bands the same at every k-point. Of the orders that were searched, the best altermagnet lies 28 meV per Fe higher. That compares the best order of each sort on the structure and k-points of the search's rougher runs, and so leaves out what each gains by relaxing.", "The remaining notes are on the crystal's structure and ground state.", "The crystal's relaxation began in space group C2/m with 18 atoms in the primitive cell, and ended within 0.03 Å of the higher symmetry of space group Fmmm.", "The crystal lies 27 meV per atom above another structure of this formula, one from the Materials Project in space group Pbcm."]}}